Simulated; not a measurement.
{"formula": "Na2TiGeO5", "space_group": "P4/nmm", "property": "surface energy and band edges", "of": {"face": "(1 0 1)", "termination": "half a plane of Na, with 2 O at 0.22 Å beneath it as cut"}, "method": {"name": "r²SCAN on a slab, with HSE06 for the band edges that are marked so", "program": "dft", "known_error": "In our tests on ten faces, ionisation energies were on average 0.4 eV off in HSE06 and 0.8 in r²SCAN, and up to 1.1 and 1.7 too low (MgO), and seven faces' affinities 0.3 and 0.4 eV off on average, and up to 0.9 and 1.2; the surface energy is untested."}, "notes": ["The cut leaves half of one plane on each side, and a face that ends in a whole plane can have very different values.", "The cut breaks 17.9 Na–O (2.29 to 2.65 Å) and 3.6 Ti–O (1.99 Å) bonds per nm², for the two new faces together.", "The slab is bare and stoichiometric. A learned potential (PET-OMat) chose its cut and starting positions, from which r²SCAN relaxed it, with its middle held. A reconstruction may have been missed.", "The remaining notes are on the crystal's structure and ground state.", "In a wide-gap oxide of Ti, V, Nb, Ta, Mo or W, the gap in r²SCAN is typically 0 to 15% below the measured edge of absorption, by our tests."], "values": {"surface_energy_J_per_m2": 0.72, "ionisation_energy_eV": 5.83, "electron_affinity_eV": 1.96, "ionisation_energy_hse06_eV": 6.66, "electron_affinity_hse06_eV": 1.33, "gap_at_face_eV": 3.86, "tensile_surface_stress_averaged_over_directions_N_per_m": 1.1, "outer_atoms_move_out_from_slab_middle_A": {"Na": -0.32}}, "structure": {"origin_choice": 2, "cell": {"a": 6.643, "c": 5.139}, "sites": [["Na", "4d", 0, 0, 0], ["Ti", "2c", 0.25, 0.25, 0.4272], ["Ge", "2b", 0.75, 0.25, 0.5], ["O", "2c", 0.25, 0.25, 0.7591], ["O", "8i", 0.25, 0.534, 0.3047]], "relaxed_in": "r²SCAN", "starting_structure": "a measured one from the Crystallography Open Database", "slab": {"atoms": 90, "thickness_A": 20.3, "surface_cell": {"a": 6.64, "b": 8.4, "gamma": 90.0}}}, "ground_state": {"method": "r²SCAN", "program": "dft", "energy_above_hull_meV_per_atom": 0, "magnetic_order": "none"}, "run_times": {"this_property": ["The learned potential PET-OMat, first guess at the structure, which DFT may not use (18 atoms): 16 s on 4 vCPUs (AMD EPYC).", "The learned potential PET-OMat, screening and relaxations of candidate slabs, 3 runs (at most 128 atoms): from 73 s (1 face) to 6.5 min (12 faces) on 16 vCPUs (Intel Xeon), summing to 9.3 min.", "r²SCAN relaxation in a fixed cell, 6 runs (cell with vacuum): from 12 s (36 atoms, 9 k-points, 5 steps) to 38 s (90 atoms, 6 k-points, 5 steps) on 16 vCPUs (AMD EPYC), summing to 2.4 min.", "r²SCAN single point, 5 runs (cell with vacuum): from 14 s (36 atoms, 16 k-points) to 50 s (90 atoms, 12 k-points) on 16 vCPUs (AMD EPYC), summing to 2.2 min.", "r²SCAN single point, 7 runs: from 9 s (18 atoms, 80 k-points) to 35 s (36 atoms, 16 k-points, cell with vacuum) on 4 vCPUs (AMD EPYC), summing to 2.1 min.", "r²SCAN single point with band energies, 3 runs (cell with vacuum): from 33 s (54 atoms, 16 k-points, bands at 10 k-points) to 1.9 min (90 atoms, 12 k-points, bands at 16 k-points) on 16 vCPUs (AMD EPYC), summing to 3.4 min.", "r²SCAN single point with band energies, 2 runs (18 atoms, 36 k-points, bands at 1 k-point): 8 s each on 4 vCPUs (AMD EPYC).", "HSE06 single point with band energies (18 atoms, 36 k-points, bands at 1 k-point): 11 s on 16 vCPUs (AMD EPYC).", "HSE06 single point, 3 runs (cell with vacuum): from 31 s (36 atoms, 4 k-points) to 55 s (54 atoms, 4 k-points) on 16 vCPUs (AMD EPYC), summing to 2.3 min.", "Together these used 5.4 vCPU-hours.", "These runs were for 3 cuts of its faces together."]}}